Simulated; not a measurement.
{"material": "amorphous Mo₅₅B₁₇Ta₁₇Co₁₁", "nominal_atomic_percent": {"B": 17.0, "Co": 11.0, "Mo": 55.0, "Ta": 17.0}, "how_its_cells_were_made": "The learned potential PET-OMat-S 1.0 cooled 6 melts of about 100 atoms (starting temperature 4400 to 4500 K) at 120 K/ps, with its pressure corrected to DFT's, to 45% of their starting temperature, and then to 300 K in a few ps. VASP, in r²SCAN at one k-point, with collinear spin from a ferromagnetic start, then relaxed each glass's atoms and volume at 0 K. So fast a quench leaves more disorder than a real glass has, and the composition may really crystallise or unmix.", "cell": "Number 3 of 6. One cell's values scatter about the glass's.", "atoms_in_the_cell": {"B": 16, "Co": 11, "Mo": 54, "Ta": 17}, "structure": {"method": "A learned potential's quench, relaxed in r²SCAN by VASP.", "cubic_cell_side_angstrom": 11.173, "positions_angstrom": {"B": [[3.1, 6.45, 7.78], [4.78, 4.07, 11.15], [10.77, 5.64, 0.77], [8.89, 3.22, 10.03], [10.88, 4.66, 6.53], [6.07, 8.35, 1.63], [6.09, 6.37, 5.36], [9.89, 10.53, 7.54], [7.38, 0.2, 11.09], [8.95, 8.91, 2.67], [10.22, 1.42, 0.94], [6.06, 3.37, 3.91], [8.61, 9.87, 4.1], [8.7, 4.51, 8.91], [3.05, 6.96, 10.62], [2.6, 8.04, 7.08]], "Co": [[6.61, 8.55, 8.56], [0.96, 4.99, 1.96], [7.46, 7.11, 6.52], [4.19, 11.1, 5.56], [2.1, 9.59, 2.36], [4.08, 0.52, 9.74], [5.17, 4.63, 5.1], [1.56, 0.95, 9.67], [9.3, 10.87, 0.24], [1.76, 0.4, 5.79], [3.76, 5.22, 9.6]], "Mo": [[10.79, 8.98, 4.17], [8.73, 5.33, 11.1], [2.38, 9.24, 5.11], [8.24, 2.19, 0.8], [0.35, 0.82, 7.63], [5.18, 8.82, 6.36], [9.66, 0.05, 2.61], [10.03, 1.26, 9.81], [3.3, 5.4, 1.18], [6.71, 4.22, 10.04], [9.49, 8.27, 8.25], [1.3, 5.27, 10.44], [3.6, 2.32, 4.77], [10.36, 6.95, 2.75], [0.05, 5.06, 4.26], [2.22, 7.23, 3.25], [9.29, 3.46, 5.31], [2.39, 9.88, 10.8], [10.69, 2.43, 3.0], [7.92, 2.19, 3.56], [2.78, 4.86, 4.05], [1.33, 6.22, 6.37], [10.97, 9.35, 1.41], [7.09, 8.14, 4.05], [3.87, 8.26, 1.1], [5.38, 1.14, 3.36], [3.83, 6.9, 5.42], [1.41, 7.59, 9.01], [0.38, 9.06, 6.74], [8.29, 9.47, 6.33], [10.63, 5.72, 8.51], [8.16, 10.45, 9.08], [7.68, 5.25, 4.17], [4.35, 3.28, 2.22], [9.91, 3.06, 7.89], [0.98, 0.62, 0.92], [0.01, 9.86, 9.64], [3.42, 4.35, 6.8], [6.78, 10.95, 4.96], [1.28, 0.35, 3.55], [1.29, 3.75, 8.24], [7.18, 1.68, 9.23], [1.24, 7.38, 0.82], [4.13, 8.13, 9.02], [5.82, 2.21, 6.08], [10.95, 3.35, 0.13], [10.27, 7.43, 10.62], [1.91, 2.81, 2.47], [7.86, 6.51, 8.93], [3.7, 0.27, 1.52], [5.6, 1.78, 0.3], [9.35, 4.41, 2.27], [6.57, 4.31, 1.68], [7.86, 6.9, 1.94]], "Ta": [[2.69, 10.18, 7.98], [2.83, 2.65, 10.91], [8.28, 1.16, 6.92], [5.6, 11.01, 7.77], [1.01, 2.94, 5.59], [5.58, 9.91, 10.76], [10.19, 0.35, 5.23], [3.06, 1.67, 7.48], [4.61, 9.41, 3.48], [4.87, 3.05, 8.81], [9.75, 6.7, 5.84], [7.36, 4.36, 7.0], [7.99, 8.62, 11.06], [5.65, 6.59, 11.04], [7.1, 10.54, 2.11], [5.41, 6.09, 7.77], [5.16, 6.44, 2.95]]}}, "density": {"method": "The volume that VASP's r²SCAN gave after the learned potential's quench.", "known_error": "Against 31 measured amorphous metals it was 3% high on average, and its root-mean-square error in a change was 9%.", "g_per_cm3": 10.8}}